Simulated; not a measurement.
{"step": "As–H + H in a bond of the channel → bare As + H₂, in a cell of charge +1", "site": "a dangling bond on As, backed by three Ga", "place": "1.2 Å into the GaAs from interface 2, the lower (110) face of GaAs under HfO₂", "stack": "HfO₂ on GaAs(110)", "series": ["H that takes the H off one passivated site (at H110, a dangling bond on As, backed by three Ga) in a stack of HfO₂ on GaAs(110), by that H", "the step X–H + H in a bond of the channel → bare X + H₂, in a cell of charge +1 (X is the site's own atom), at the dangling bonds in a stack of HfO₂ on GaAs(110)"], "model": "The clean cell has 217 atoms and is 11.3 × 12.0 Å in the plane. It repeats 16 Å of GaAs and 11 Å of amorphous HfO₂, with no vacuum. The cell is a periodic stack of 16 Å of GaAs(110), at its own r²SCAN lattice in the plane, and 11 Å of amorphous HfO₂, of about 9.7 g/cm³. The channel's two faces have 10 As–Hf, 10 Ga–O, 2 Ga–H and 2 As–H bonds. The film has just enough oxygen to close every shell. The learned potentials NEP89 and PET-MAD melted the film and cooled it over about 160 ps, with restraints that kept the faces' chosen bonds, the layers and a small dipole, and kept it from crystallising. It was chosen from several such quenches for a clean gap and a weak field in the channel, in r²SCAN. r²SCAN made and undid 12 defects in it, to let it settle, and relaxed its atoms and its period. A real interface has many local structures, and this is only one model. Its faces' As was allowed to bond to the film's metal but not to O, which sets a large dipole. One As atom there is threefold. In HSE06 the film's bands, and probably its defects' levels with them, lie 1.1 eV lower against the channel than on a cation-terminated (001) face, and the barrier for electrons is 1.0 eV in place of 2.1.", "method": "Plane-wave PAW DFT in our DFT code, with waves that fade out about a cutoff of 510 eV and end at 561, the one k-point (¼, ¼, ¼) and 0.01 eV of Gaussian smearing. A model of springs sketched routes for this step, with its possible partners and the sides from which they meet. A learned potential followed those, and proposed 4 routes. The meta-GGA r²SCAN took a single point at each one's top, and relaxed the ends of the lowest 2, with all atoms free in a fixed lattice. It ran a climbing-image nudged elastic band of five inner images on 1 of them. The screened hybrid HSE06 then relaxed that route's ends and band again. The values in the double range-separated hybrid HISS are single points on HSE06's structures. A charge's periodic images are removed by this study's own solution of Komsa and Pasquarello's model for layered dielectrics. A band edge is the bulk's in the same functional, lined up by the potential in its layer. Every functional's start, top and end were solved with a search for lower electronic states. This is one step at one site of one model, and another mechanism can be lower. The energies have no vibrations, tunnelling or temperature.", "known_errors": "Against 10 measured activation energies of H₂'s reaction with dangling bonds and of the H's loss, with zero-point terms, HSE06 was 0.35 eV off on average (16% of their size). That missed our marks, but beat predicting no change between like cases. The others' mean misses were: HISS 0.36 eV (17%), r²SCAN 0.39 eV (18%). At the Si and Ge of a channel, its barriers counted from H₂ in the gas were on average 0.33 eV too low (21%), and its energies to free an H atom 0.48 eV too high (18%). Some of the measured barriers count from H₂ dissolved in the oxide, which could move that first error by 0.1 eV (6%) either way. Those are all in Si, SiGe, SiC or SiO₂, and no other material's, passivant's or step's energy was checked. This stack's HSE06 barrier for holes from GaAs into amorphous HfO₂, as a mean over its interfaces, is 0.92 eV (38%) over the median of 3 laboratories' measurements, which span 0.8 eV. This stack's HSE06 barrier for electrons from the valence edge of GaAs into amorphous HfO₂, as a mean over its interfaces, is 1.04 eV (32%) under one laboratory's measurement. In 162 cases drawn at random, a wider search from another seed found a top over 0.1 eV lower in r²SCAN for 11, by up to 1.05 eV (65% of its barrier). In 124 cases, VASP's r²SCAN barrier on the same structures differed by 0.01 eV on average (0.9%). A site alone was relaxed once from the clean stack's structure, with no search for lower forms. ", "notes": ["In HSE06 and r²SCAN H219 starts on As9 alone, and not midway in a bond.", "In HSE06 the end reacted as it relaxed, so it was relaxed again with As12–H218, As9–H219 and Ga10–H219 held apart, at about a learned potential's distance. It is no minimum, and energies that count from it depend on that distance.", "In HSE06 and r²SCAN the end's H₂ is stretched, so it is bound to the site and not free.", "In HSE06 the program warned that the band's barrier is doubtful.", "In HSE06 no point of the path is higher than its end, which stands for the top.", "In r²SCAN the end lies under 0.03 eV below the top, and so is hardly a minimum.", "In r²SCAN another route's end, with the products placed otherwise, lies 0.16 eV under this one's, so the barrier from there is that much higher.", "In HSE06 and HISS the top is lower with more unpaired spins than the path had, and has that state's energy, without a relaxation of its own.", "In HSE06, HISS and r²SCAN the end is lower with more unpaired spins than the path had, and has that state's energy, without a relaxation of its own."], "conventions": "The reaction energy is the end's less the start's. Each is this route's own local minimum, with the reactants or the products side by side, and their lowest form can lie well under it. Atoms keep their numbers in the clean stack, but for added ones and the site's own H, which follow those, and z runs across the layers. Each near atom is given in one periodic image, so a bond may cross the cell's edge. An IAO charge is an atom's charge in our DFT code's intrinsic atomic orbitals. This thin cell's gap is wider than the bulk's, so it can hold a carrier on atoms that it would leave in a thick layer.", "bonds_in_HSE06": {"broken": ["As9–H219", "As12–H218"], "formed": ["H218–H219"]}, "barrier_eV": {"HSE06": 1.98, "HISS": 2.26, "r²SCAN": 1.67}, "reverse_barrier_eV": {"HSE06": 0.0, "HISS": 0.0, "r²SCAN": 0.05}, "reaction_energy_eV": {"HSE06": 1.98, "HISS": 2.26, "r²SCAN": 1.62}, "eV over the neutral dangling bond alone, H₂ in the gas and a hole at the valence edge of GaAs": {"start": {"HSE06": -1.21, "HISS": -1.55, "r²SCAN": -0.88}, "top": {"HSE06": 0.77, "HISS": 0.7, "r²SCAN": 0.79}, "end": {"HSE06": 0.77, "HISS": 0.7, "r²SCAN": 0.74}}, "agreement_of_the_functionals": {"spread_of_the_barrier": "0.59 eV, or 30% of HSE06's barrier", "all_give_the_reaction_energy_one_sign": true}, "paths": {"HSE06": {"distance_along_it_angstrom": [0.0, 0.5, 0.93, 1.36, 1.85, 2.25, 2.71], "uncorrected_energy_eV": [0.0, 0.07, 0.26, 0.64, 1.45, 1.99, 2.04], "lengths_angstrom": {"As9–H219": [1.51, 1.51, 1.52, 1.54, 1.68, 2.04, 2.29], "Ga10–H219": [3.25, 3.14, 3.03, 2.91, 2.81, 2.86, 3.05], "As12–H218": [1.5, 1.5, 1.51, 1.52, 1.64, 1.98, 2.29], "H218–H219": [3.69, 3.08, 2.53, 1.97, 1.31, 0.88, 0.78]}}, "r²SCAN": {"distance_along_it_angstrom": [0.0, 0.42, 0.9, 1.39, 1.84, 2.26, 2.81], "uncorrected_energy_eV": [0.0, 0.05, 0.23, 0.66, 1.37, 1.69, 1.68], "lengths_angstrom": {"As9–H219": [1.51, 1.51, 1.52, 1.54, 1.68, 2.04, 2.29], "Ga10–H219": [3.25, 3.17, 3.05, 2.91, 2.81, 2.88, 3.05], "As12–H218": [1.5, 1.5, 1.51, 1.53, 1.67, 2.04, 2.29], "H218–H219": [3.66, 3.15, 2.53, 1.89, 1.27, 0.85, 0.78]}}}, "hydrogen's_vibrations_in_r²SCAN": {"moving_atoms_with_all_others_held": ["H218", "H219"], "harmonic_modes_per_cm": {"start": [505, 560, 565, 572, 2172, 2241], "top": [336, 461, 652, 895, 964, 2488], "end": [310, 473, 517, 622, 665, 3670]}, "note": "The top's unstable mode needs atoms that are held here, so it isn't among these, and the top's zero-point term keeps a mode too many.", "zero_point_energy_to_add_eV": {"barrier": {"H": -0.051, "D": -0.036}, "reverse_barrier": {"H": -0.029, "D": -0.02}, "reaction_energy": {"H": -0.022, "D": -0.016}}}, "rates": {"about": "Estimates as (kT/h) exp(−barrier/kT), with any zero-point term above, and with no entropy or tunnelling. They are for atoms that already lie as at that end, so the supply of a reactant isn't in them. A barrier under 0.15 eV has none, nor has a path with no top between its ends, or an end that is held or that lies over a dip. The isotope ratio is from the harmonic partition functions of the modes above. An error of 0.1 eV is a factor of 18 at 125 °C, and of 6 at 400 °C.", "forward at 125 °C": {"log10_per_second": {"r²SCAN": -7.6}, "rate_over_that_with_D_for_every_moving_H": 1.5}, "forward at 400 °C": {"log10_per_second": {"r²SCAN": 1.0}, "rate_over_that_with_D_for_every_moving_H": 1.2}}, "electrons_in_HSE06": {"gap of GaAs, eV": 1.25, "start": {"iao_charges": {"H218": 0.05, "H219": 0.01, "As12": -0.04, "As9": 0.01, "Ga10": 0.34}}, "top": {"iao_charges": {"H218": -0.01, "H219": 0.01, "As12": -0.01, "As9": -0.12, "Ga10": 0.31}, "hirshfeld_spins": {"As12": -0.41, "As9": 0.22}, "localised orbitals over the valence edge of GaAs": [{"eV": -0.16, "spin": "down", "filling": 0.0, "largest_shares": {"As9": 0.2, "As12": 0.11, "As22": 0.06, "As20": 0.04}}]}, "end": {"iao_charges": {"H218": -0.01, "H219": 0.01, "As12": -0.01, "As9": -0.12, "Ga10": 0.31}, "hirshfeld_spins": {"As12": -0.41, "As9": 0.22}, "localised orbitals over the valence edge of GaAs": [{"eV": -0.16, "spin": "down", "filling": 0.0, "largest_shares": {"As9": 0.2, "As12": 0.11, "As22": 0.06, "As20": 0.04}}]}}, "ends_in_HSE06": {"start": [{"atom": "H218", "bonds_angstrom": {"As12": 1.497}}, {"atom": "H219", "bonds_angstrom": {"As9": 1.509}}, {"atom": "As12", "bonds_angstrom": {"H218": 1.497, "Ga10": 2.433, "Ga11": 2.454, "Ga21": 2.483}, "bond_angles_degrees": [104.0, 105.6, 108.2, 108.2, 112.7, 117.2]}, {"atom": "As9", "bonds_angstrom": {"H219": 1.509, "Ga8": 2.479, "Ga10": 2.495, "Ga19": 2.556}, "bond_angles_degrees": [103.9, 106.1, 108.5, 109.3, 109.5, 118.6]}, {"atom": "Ga10", "bonds_angstrom": {"O108": 1.927, "As22": 2.406, "As12": 2.433, "As9": 2.495}, "bond_angles_degrees": [105.1, 105.5, 105.7, 108.7, 109.5, 121.1]}], "end": [{"atom": "H218", "bonds_angstrom": {"H219": 0.782}}, {"atom": "H219", "bonds_angstrom": {"H218": 0.782}}, {"atom": "As12", "bonds_angstrom": {"Ga11": 2.437, "Ga10": 2.442, "Ga21": 2.471}, "bond_angles_degrees": [108.0, 117.0, 117.7]}, {"atom": "As9", "bonds_angstrom": {"Ga10": 2.449, "Ga8": 2.459, "Ga19": 2.51}, "bond_angles_degrees": [103.9, 105.2, 113.8]}, {"atom": "Ga10", "bonds_angstrom": {"O108": 1.937, "As22": 2.44, "As12": 2.442, "As9": 2.449}, "bond_angles_degrees": [101.3, 103.1, 104.8, 107.3, 117.1, 120.5]}]}, "near_atoms_in_HSE06_angstrom": {"start": {"H219": [0.41, 1.57, -0.16], "H218": [0.49, -2.11, 0.05], "As9": [1.33, 1.82, 1.01], "O138": [-0.35, -0.36, -2.56], "O105": [-2.51, -0.65, -0.56], "As12": [1.36, -2.1, 1.27], "Ga10": [2.84, -0.17, 1.13], "O153": [-1.3, 1.99, -2.37], "As16": [-1.67, -0.17, 3.01], "Ga19": [-0.24, 1.83, 3.03], "Hf200": [-2.49, 0.4, -2.33], "Ga4": [-3.31, -0.23, 1.18], "O161": [-0.23, -3.35, -1.33], "Hf113": [0.35, 1.3, -3.51], "Hf198": [-0.11, -2.31, -2.98], "Ga21": [-0.26, -2.15, 3.15], "O186": [1.98, 2.19, -2.82], "O108": [4.08, -0.56, -0.29], "H104": [-2.03, 3.64, -0.07], "Ga8": [2.34, 4.06, 0.74], "O132": [0.0, 4.59, -1.85], "Ga11": [2.58, -4.23, 1.25], "As22": [4.03, -0.14, 3.22], "O107": [2.9, 4.43, -1.07], "Hf152": [4.82, -2.42, -0.82], "Hf170": [-0.11, -5.28, -1.72], "Hf127": [5.39, 0.69, -1.5], "O109": [3.81, -4.2, -0.32], "As20": [3.87, 3.82, 2.83]}, "top, those over 0.1 Å from the start": {"H219": [0.0, 0.0, 0.0], "H218": [0.0, -0.78, 0.08], "As9": [1.25, 1.75, 0.8], "Ga19": [-0.12, 1.81, 2.9], "O161": [-0.13, -3.33, -1.27], "Ga8": [2.3, 3.97, 0.71]}, "end, those over 0.1 Å from the start": {"H219": [0.0, 0.0, 0.0], "H218": [0.0, -0.78, 0.08], "As9": [1.25, 1.75, 0.8], "Ga19": [-0.12, 1.81, 2.9], "O161": [-0.13, -3.33, -1.27], "Ga8": [2.3, 3.97, 0.71]}}, "run_times": ["r²SCAN relaxation in our DFT code (217 atoms): 143 s on 16 vCPUs (AMD EPYC).", "r²SCAN single point with a search for lower states in our DFT code, 5 runs (216 to 218 atoms): 282 to 2,043 s each on 32 vCPUs (Intel Xeon).", "sketches of the reaction's routes from a model of springs: 5 s on 2 vCPUs (AMD EPYC).", "searches for saddles and their ends with a learned potential, and not DFT (218 atoms): 63 s on one shared H100.", "r²SCAN single point in our DFT code, 4 runs (218 atoms): 112 to 250 s each on 16 vCPUs (Intel Xeon).", "r²SCAN relaxation of a reaction's end in our DFT code, 4 runs (218 atoms): 182 to 630 s each on 16 vCPUs (Intel Xeon).", "r²SCAN elastic band in our DFT code (218 atoms): 3,932 s on 32 vCPUs (Intel Xeon).", "r²SCAN relaxation of a reaction's end in our DFT code (216 atoms): 173 s on 32 vCPUs (Intel Xeon).", "HSE06 relaxation in our DFT code (217 atoms): 416 s on 32 vCPUs (AMD EPYC).", "HSE06 single point with a search for lower states in our DFT code, 3 runs (217 to 218 atoms): 73 to 137 s each on one H100.", "HSE06 relaxation of a reaction's end in our DFT code, 3 runs (218 atoms): 18 to 63 s each on one H100.", "HSE06 elastic band in our DFT code (218 atoms): 96 s on one H100.", "HSE06 relaxation of a reaction's end in our DFT code (216 atoms): 27 s on one H200.", "HSE06 single point with a search for lower states in our DFT code (216 atoms): 58 s on one H200.", "HISS single point with a search for lower states in our DFT code, 2 runs (218 atoms): 93 to 145 s each on one H100.", "HISS single point with a search for lower states in our DFT code, 2 runs (216 to 217 atoms): 81 to 97 s each on one H200.", "r²SCAN displacements of hydrogen in our DFT code, 3 runs (218 atoms): 933 to 1,827 s each on 16 vCPUs (AMD EPYC, AMD EPYC 9755, Intel Xeon)."]}